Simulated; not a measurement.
{"formula": "LiY(BH4)4", "space_group": "P-42m", "property": "relaxed structure and formation energy", "method": {"name": "r²SCAN+rVV10", "program": "dft", "known_error": "On layered crystals in our tests, it missed measured formation enthalpies by 0.08 eV per atom and volumes by 1.9% on average. Its competing phases and elements may have used any of our builds. Put on one zero, their energies agreed within 0.13 meV per atom in nine of ten, but about one magnetic run in fifty ended in another state."}, "notes": ["The hull is built from a list of measured and predicted phases of these elements, in the same method. Most of those were relaxed by a learned potential and then loosely by DFT, which in a few left the potential's cell as it was.", "In our tests the cohesive energies of 22 transition metals missed by 0.4 eV per atom on average, and a compound carries its elements' errors in proportion.", "The formation energy leaves out zero-point energy, which matters with so much hydrogen.", "A label such as H1 counts that element's sites, in the structure's order.", "The gap in r²SCAN+rVV10 is typically 20 to 30% too narrow, by our tests."], "values": {"formation_energy_eV_per_atom": -0.329, "energy_above_hull_meV_per_atom": 15, "cohesive_energy_eV_per_atom": 3.44, "band_gap_eV": 6.03, "gap_is_direct": false, "least_direct_gap_eV": 6.32, "density_g_per_cm3": 1.24, "volume_Å3_per_atom": 9.45, "magnetic_order": "none", "dimensions_of_bonding": 2, "is_polar": false, "nearest_neighbours_Å": {"B–H": 1.2, "Li–H": 2.03, "Y–H": 2.3}, "neighbours": {"Li": "8 H (4 at 2.03 and 4 at 2.13 Å)", "Y": "12 H (4 at 2.30 and 8 at 2.32 Å) [distorted YH₁₂ cuboctahedron]", "B": "4 H (1 at 1.20, 2 at 1.23 and 1 at 1.24 Å)", "H1": "1 B at 1.20 Å and 1 Li at 2.13 Å", "H2": "1 B at 1.24 Å, 1 Li at 2.03 Å and 1 Y at 2.30 Å", "H3": "1 B at 1.23 Å and 1 Y at 2.32 Å"}, "shortest_distances_of_other_pairs_Å": {"Y–B": 2.47}, "lowest_mixture_of_other_formulas": [{"formula": "Y(BH4)3", "space_group": "Fm-3c", "share_of_atoms": 0.727, "formation_energy_eV_per_atom": -0.332, "structure_is_by_analogy": true}, {"formula": "LiBH4", "space_group": "Pnma", "share_of_atoms": 0.273, "formation_energy_eV_per_atom": -0.374, "structure_is_from": "the Materials Project"}], "energy_above_that_mixture_meV_per_atom": 15}, "structure": {"cell": {"a": 6.128, "c": 5.538}, "sites": [["Li", "1a", 0, 0, 0], ["Y", "1d", 0.5, 0.5, 0], ["B", "4n", 0.2517, 0.2517, 0.2197], ["H", "4n", 0.131, 0.131, 0.3258], ["H", "4n", 0.2344, 0.2344, 0.9974], ["H", "8o", 0.2131, 0.4442, 0.2664]], "relaxed_in": "r²SCAN+rVV10", "before_relaxation": {"source": "a calculated one from the Materials Project", "space_group": "P-42c", "cell": {"a": 6.127, "c": 12.213}, "sites": [["Li", "2a", 0, 0, 0.25], ["Y", "2c", 0.5, 0.5, 0.25], ["B", "8n", 0.2528, 0.2573, 0.1446], ["H", "8n", 0.1293, 0.1418, 0.0941], ["H", "8n", 0.1813, 0.4453, 0.1529], ["H", "8n", 0.1897, 0.2841, 0.7395], ["H", "8n", 0.2651, 0.436, 0.6017]]}}, "notes_on_the_results": {"notes": ["DFT reaches this structure both by itself and after a learned potential has taken the relaxation's first steps. No distortion of lower symmetry was looked for, except any that an order of spins or orbitals brings, so the crystal may be unstable against one.", "The crystal's relaxation began in space group P-42c with 44 atoms in the primitive cell, and ended within 0.03 Å of the higher symmetry of space group P-42m.", "Through its 8 H, Li shares edges with 4 B, and corners with 4 Y. Through its 12 H, Y shares faces with 4 B, and corners with 4 Li. Through its 4 H, B shares a face with 1 Y, and an edge with 1 Li.", "The strongest bonds, judged by their lengths, form layers, and the shortest contact between those is H–H at 2.51 Å.", "The formation energy is relative to bcc Li, hcp Y (ferromagnetic in r²SCAN+rVV10, unlike the real metal; the moments lower that metal by about 40 meV per Y atom), α-rhombohedral B and H₂ molecules.", "No other structure of this formula was found to lie lower.", "No moments survive from a start with parallel spins.", "The band gap is indirect, from M to a point near k = (0.2, 0.07, 0). The least direct gap lies at a point near k = (0.27, 0.2, 0). Here k is in the reciprocal axes of the conventional cell."]}, "run_times": {"relaxation_and_ground_state": ["The learned potential PET-MAD, first guess at the structure, which DFT may not use (44 atoms): 16 s on 4 vCPUs (AMD EPYC).", "r²SCAN+rVV10 single point, 2 runs (44 atoms, spin-polarised): 11 s (18 k-points) and 13 s (32 k-points) on 16 vCPUs (AMD EPYC).", "r²SCAN+rVV10 single point (22 atoms, 48 k-points, spin-polarised): 12 s on 4 vCPUs (AMD EPYC).", "r²SCAN+rVV10 relaxation, 6 runs: from 7 s (22 atoms, 48 k-points, 2 steps) to 15 s (44 atoms, 32 k-points, 8 steps) on 16 vCPUs (AMD EPYC), summing to 63 s.", "r²SCAN+rVV10 single point with band energies, 2 runs (22 atoms, 48 k-points): 5 s (bands at 30 k-points) and 7 s (bands at 55 k-points) on 16 vCPUs (AMD EPYC).", "r²SCAN+rVV10 single point with band energies (22 atoms, 48 k-points, bands at 23 k-points): 12 s on 4 vCPUs (AMD EPYC).", "Together these used 29 vCPU-minutes."]}}